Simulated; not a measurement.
{"formula": "Cs2Rb3PuO6", "space_group": "C2/m", "property": "magnetic ground state among collinear orders", "method": {"name": "r²SCAN", "program": "dft", "known_error": "On compounds of Ce, Yb and the actinides in our tests, it told rightly whether a magnet has a net moment or is an antiferromagnet in 29 of 41, and gave moments to 30 of 43 that have no magnetic order."}, "notes": ["The moments are spins alone, and a site's is that within a sphere whose radius is about 0.4 of its atom's shortest bond.", "A label such as O1 counts that element's sites, in the structure's order.", "The values with spin–orbit coupling rest on a further run, with no atom moved and the spins started along c. All the others leave it out. A small change in an actinide's spin doesn't show that the coupling matters little.", "A partly filled 5f shell has several states in r²SCAN, and a calculation can end in one that is up to 0.1 eV per atom above the lowest, with another gap and another ranking of the magnetic orders.", "The moments on plutonium are the spins alone, without the orbital moment, which opposes the spin and is usually as large or larger. The real moments on plutonium, and their order, may be quite different, or they may vanish.", "r²SCAN puts the filled 5f levels of plutonium too high and the empty ones too low, so the real gap may be much wider than r²SCAN's, as it was by 1.5 to 2 eV in our tests of three dioxides.", "With spin–orbit coupling a gap in r²SCAN is usually too narrow, so it needn't be nearer the real one than the gap without."], "caution": "Some of these results are doubtful; see the notes after them.", "structure": {"cell": {"a": 7.072, "b": 12.177, "c": 6.597, "beta": 111.65}, "sites": [["Cs", "4g", 0, 0.1674, 0], ["Rb", "2c", 0, 0, 0.5], ["Rb", "4h", 0, 0.34, 0.5], ["Pu", "2b", 0, 0.5, 0], ["O", "4i", 0.3299, 0, 0.187], ["O", "8j", 0.1809, 0.383, 0.1951]], "relaxed_in": "r²SCAN", "starting_structure": "a calculated one from the Alexandria database"}, "values": {"magnetic_order": "ferromagnetic", "kind_of_order_is_decided_in_this_method": false, "net_moment_μB_per_formula_unit": 1.0, "magnetisation_T": 0.044, "site_moments_μB": {"Pu": 1.21, "O1": -0.07, "O2": -0.07}, "with_spin_orbit": {"sizes_of_spin_moments_μB": {"Pu": 1.11}, "net_spin_moment_μB_per_formula_unit": 0.96}, "without_it_on_the_same_k_points": {"sizes_of_spin_moments_μB": {"Pu": 1.21}, "net_spin_moment_μB_per_formula_unit": 1.0}}, "ground_state": {"method": "r²SCAN", "program": "dft", "energy_above_hull_meV_per_atom": 13}, "notes_on_the_results": {"notes": ["The lowest orders that were compared lie within 1 meV per magnetic atom of each other, so in this method the crystal would order only below about 10 K, if at all, unless other pairs of spins couple more strongly.", "The magnetic order is undecided, since the lowest states are too close to rank with confidence. One of them has opposed spins and no net moment, and the values are for another.", "This is the lowest state found from seven collinear starts. With the full k-points, and relaxed only where that promised a gain, the best other state, in which the share of Pu–Pu pairs that are opposed is none at 6.60 Å and half at 7.04 Å, lies within 0.1 meV per Pu of it."]}}